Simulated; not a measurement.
{"formula": "BiInSe3", "space_group": "R3m", "property": "point defect", "of": {"defect": "Pb on Bi's site"}, "method": {"name": "HSE06 supercell at one k-point, with the atoms held where r²SCAN+rVV10 left them after a search in PBEsol, and corrected for its size", "program": "VASP 6.6.1, with our DFT code for the band gap and the permittivities, our DFT code for the step to the valence-band top, and pydefect 0.10.1 for the correction", "known_error": "Only two deep acceptors' levels were checked, which were 0.06 and 0.13 eV deeper than measured. Any check of this hybrid's levels against measurement, here or in the notes, used r²SCAN's step from the supercell's highest filled level to the valence-band top. None was repeated with the hybrid's own step, which is used here. That step is calculated in our DFT code, and is taken to be the same in VASP."}, "notes": ["Charges from +1 to −1 were calculated, in a supercell of 50 atoms whose images lie 10.7 Å apart. There, at one mean-value k-point, away from Γ, VASP relaxed six defect structures with PBEsol, and then, with r²SCAN+rVV10, the best at each charge that the defect held. A relaxation stops, often at its first step in the second functional, once it is predicted to gain under 4 meV more in the first or 8 meV in the second, and that gain is counted. One that runs out of steps may have up to 50 meV left. The size correction (after Kumagai and Oba) uses a static permittivity of 13 to 53 by axis.", "Spin–orbit coupling is left out, and could move a level in the 6p shell of Pb by half an eV or more, though hardly one in its 6s shell.", "Only the nearest neighbours are listed, so longer bonds may be left out.", "The remaining notes are on the crystal's structure and ground state.", "The ground state's two gaps alone don't show whether spin–orbit coupling has inverted the bands.", "Without spin–orbit coupling, the gap in r²SCAN+rVV10 of a compound of Pb, Bi or Po can be far wider than the real one, as it is in PbTe and Bi₂Te₃.", "With spin–orbit coupling a gap in r²SCAN+rVV10 is usually too narrow, unless the bands are inverted, so it needn't be nearer the real one than the gap without."], "caution": "Some of these results are doubtful; see the notes after them.", "values": {"host_band_gap_eV": 1.22, "stable_charges": [0, -1], "transition_levels": [{"charges": "0/-1", "above_valence_band_eV": null, "below_conduction_band_eV": null}]}, "structure": {"cell": {"a": 4.046, "c": 28.743}, "sites": [["Bi", "3a", 0, 0, 0], ["In", "3a", 0, 0, 0.2021], ["Se", "3a", 0, 0, 0.3886], ["Se", "3a", 0, 0, 0.5968], ["Se", "3a", 0, 0, 0.8232]], "relaxed_in": "r²SCAN+rVV10", "starting_structure": "a calculated one from the Materials Project"}, "ground_state": {"method": "r²SCAN+rVV10", "program": "our DFT code", "energy_above_hull_meV_per_atom": 4, "magnetic_order": "none"}, "notes_on_the_results": {"notes": ["VASP then ran HSE06 on two of the defect's structures and on the perfect cell, with the atoms held. Those are the states that were stable in r²SCAN or might become so, and the hybrid hasn't tested any other charge. The valence-band top is the perfect cell's highest level, moved by HSE06's own step from its k-point to the true top, and the gap of 1.2 eV is HSE06's by our DFT code. These values leave out spin–orbit coupling, which narrows the ground state's gap by 0.51 eV. The step from the perfect cell's highest filled level to the valence-band top is 0.18 eV, by two HSE06 runs in our DFT code on r²SCAN+rVV10's structures: the perfect supercell at its one k-point, and the crystal's own cell on a k-mesh. Having only one k-point shifts that level, usually downwards through the exact exchange, and counting the step from it cancels that error.", "A carrier is widely spread in the hybrid. In so small a cell its exchange with itself and the size correction then make its level too deep, so that isn't settled. In our tests such acceptors came out 0.15 to 0.35 eV deeper than measured.", "As the Fermi level rises through the gap, the defect's charge goes from 0 to −1. (0/−1) isn't settled, and came out 0.06 eV above the valence-band top and 1.16 eV below the conduction-band bottom. No positive state was found to be stable in the gap.", "Counting from the valence-band top, the study from r²SCAN+rVV10's energies, in the same gap, has (0/−1) shallow, under 0.01 eV from the valence-band top by a hydrogen-like model.", "At a charge of −1, it has 6 Se at 2.90 to 3.14 Å, where Bi had 6 Se at 2.82 to 3.08 Å. At a charge of 0, with one unpaired electron and 51% of the atoms' spin on six Se and one Pb, it has 6 Se at 2.87 to 3.14 Å, where Bi had 6 Se at 2.82 to 3.08 Å.", "At a charge of 0 a carrier has a wide orbital, which in so small a cell gains up to 0.10 eV too much by exchange with itself, so it may be bound that much less."]}, "run_times": {"this_property": ["Our DFT code, r²SCAN single point, 2 runs (5 atoms): 8 s (100 k-points) and 16 s (392 k-points) on 4 vCPUs (AMD EPYC).", "Our DFT code, r²SCAN single point with band energies, 3 runs (5 atoms): from 7 s (144 k-points, bands at 4 k-points) to 13 s (100 k-points, bands at 33 k-points) on 4 vCPUs (AMD EPYC), summing to 32 s.", "Our DFT code, HSE06 single point with band energies (5 atoms, 121 k-points, bands at 7 k-points): 2.3 min on 16 vCPUs (AMD EPYC).", "Our DFT code, r²SCAN DFPT Γ-point phonons, permittivity and Born charges with their ground state (5 atoms, 200 k-points, further k-points of its own for the field's response): 36 s on 16 vCPUs (AMD EPYC).", "pydefect, finite-size charge corrections, 6 runs: 2 to 3 s each on 4 vCPUs (AMD EPYC), summing to 13 s.", "Our DFT code, HSE06 single point of the perfect supercell for the step to the valence-band top (50 atoms, 1 k-point): 28 s on 16 vCPUs (Intel Xeon).", "Our DFT code, HSE06 single point with band edges for the step to the valence-band top (5 atoms, 147 k-points): 22 s on 16 vCPUs (Intel Xeon).", "Its runs, timed or not, include those on the perfect crystal, and the semilocal search for the defect's structures."]}}